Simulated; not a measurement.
{"formula": "ICl3", "space_group": "P-1", "property": "refractive index and optical absorption", "method": {"name": "r²SCAN+rVV10 by independent particles, moved to HSE06's gap, without excitons, local fields, phonons or spin–orbit coupling", "program": "dft", "known_error": "In our tests on three crystals of molecules or rare-gas atoms the refractive index was 6 to 9% too high, partly because their relaxed cells are denser than the measured ones."}, "notes": ["Local fields, which are strong in a molecule or a molecular ion, would lower the index most along its bonds, and can halve the birefringence. If p, d or f levels of I form a band edge, spin–orbit coupling mixes them, which can brighten a weak or forbidden transition, though not one that parity forbids, and can shrink the spread between polarisations.", "The onsets rest on HSE06's gap, which is too narrow in such crystals, and leave out excitons, which lower a real edge and so take back much of that error, or reverse it. In our two tests, that gap lay 0.3 and 0.4 eV above the measured edge of absorption.", "Coordinates of k are in the reciprocal axes of the conventional cell."], "caution": "The crystal's structure or ground state is in some doubt; see the notes after the results.", "values": {"refractive_index_at_long_wavelengths": 2.22, "electronic_permittivity": 4.94, "refractive_index_at_589_nm": 2.37, "refractive_index_at_589_nm_by_polarisation": {"at 51° from a": 1.66, "at 31° from c": 2.63, "at 37° from b": 2.67}, "birefringence_at_long_wavelengths": 0.841, "birefringence_at_589_nm": 1.012, "abbe_number": null, "onset_of_direct_absorption_at_1_per_μm_eV": 3.18, "onset_above_band_gap_eV": 0.6, "onset_of_direct_absorption_at_10_per_μm_eV": 3.74, "direct_absorption_at_589_nm_per_μm": 0, "efficiency_of_an_ideal_solar_cell_0.5_μm_thick_by_direct_absorption_percent": 3.9}, "structure": {"cell": {"a": 5.412, "b": 5.682, "c": 8.303, "alpha": 72.12, "beta": 77.56, "gamma": 80.85}, "sites": [["I", "2i", 0.1821, 0.0014, 0.1859], ["Cl", "2i", 0.1297, 0.2934, 0.86], ["Cl", "2i", 0.215, 0.7258, 0.462], ["Cl", "2i", 0.4592, 0.276, 0.2049]], "relaxed_in": "r²SCAN+rVV10", "starting_structure": "a measured one from the Crystallography Open Database"}, "ground_state": {"method": "r²SCAN+rVV10", "program": "dft", "energy_above_hull_meV_per_atom": 0, "magnetic_order": "none"}, "notes_on_the_results": {"notes": ["Every transition is moved up by 0.84 eV, which makes the least direct gap 2.65 eV, as in HSE06. The band gap in HSE06 is 2.58 eV, and without phonons nothing is absorbed between the two.", "The transition across r²SCAN+rVV10's least direct gap, at the zone-boundary point k = (0.5, 0, 0.5), is forbidden or nearly so: its Kane energy 2|p|²/m is under 0.01 eV. The first transition at that point whose mean Kane energy is 1 eV or more lies 1.13 eV higher.", "Direct absorption that is under 1 per μm, but can still matter in a thick piece, begins at the least direct gap of 2.65 eV.", "Some polarisation reaches 1 per μm at 2.91 eV, and at 3.29 eV all of them do, a spread of 0.38 eV. The first polarisation lies at 45° from a and the last perpendicular to the ac plane, 50° apart.", "Up to 10 eV, the mean ε₂, smoothed by 0.1 eV, has peaks of 11 at 4.4 eV and 2.3 at 8.9 eV.", "The mean index rises by 0.1312 from 656 to 486 nm, for an Abbe number of 10.4, which doesn't count, since the crystal absorbs at or near those wavelengths.", "Sunlight (AM1.5G) offers 5.3 mA/cm² above the band gap of 2.58 eV, of which a film 500 nm thick on a mirror, with no reflection at its front, absorbs 1.9 by direct transitions. With only the radiative loss of a perfect absorber with that gap, a film's efficiency would be 3.9%.", "The remaining notes are on the crystal's structure and ground state.", "In our tests on crystals of molecules, so narrow a gap in r²SCAN+rVV10 was typically 25 to 40% narrower than HSE06's, which may itself be too narrow."]}, "run_times": {"this_property": ["HSE06 single point with band energies (8 atoms, 48 k-points, bands at 6 k-points): 17 s on 16 vCPUs (AMD EPYC).", "r²SCAN+rVV10 single point with independent-particle optics (8 atoms, 75 k-points, 80 bands, k·p interpolation between the k-points): 47 s on 4 vCPUs (AMD EPYC).", "r²SCAN+rVV10 single point with independent-particle optics (8 atoms, 75 k-points, 1 k-point for the optics, 16 empty bands): 24 s on 4 vCPUs (AMD EPYC).", "Together these used 9.3 vCPU-minutes."]}}